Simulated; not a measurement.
{"formula": "PdPt4Cu", "space_group": "P4/mmm", "property": "relaxed structure and formation energy", "method": {"name": "r²SCAN", "program": "dft", "known_error": "On alloys and other crystals with few anions or none in our tests, it missed measured formation enthalpies by 0.05 eV per atom and volumes by 1.5% on average. Its competing phases and elements may have used any of our builds. Put on one zero, their energies agreed within 0.13 meV per atom in nine of ten, but about one magnetic run in fifty ended in another state."}, "notes": ["A learned potential took the relaxation's first steps, and DFT finished it. No distortion of lower symmetry was looked for, except any that an order of spins or orbitals brings, so the crystal may be unstable against one.", "The values with spin–orbit coupling rest on a further run, with no atom moved and the spins started along c. All the others leave it out.", "The hull is built from a list of measured and predicted phases of these elements, in the same method. Most of those were relaxed by a learned potential and then loosely by DFT, which in a few left the potential's cell as it was.", "In our tests the cohesive energies of 22 transition metals missed by 0.4 eV per atom on average, and a compound carries its elements' errors in proportion.", "The states at the Fermi level are averaged over about 0.1 eV.", "A label such as Pt1 counts that element's sites, in the structure's order.", "The formation energy is relative to fcc Pd (ferromagnetic in r²SCAN, unlike the real metal; the moments lower that metal by about 10 meV per Pd atom), fcc Pt and fcc Cu.", "Our list of phases has no other structure of this formula, so none was compared."], "caution": "Some of these results are doubtful; see the notes after them.", "structure": {"cell": {"a": 2.756, "c": 11.544}, "sites": [["Pd", "1a", 0, 0, 0], ["Pt", "2g", 0, 0, 0.3456], ["Pt", "2h", 0.5, 0.5, 0.1712], ["Cu", "1d", 0.5, 0.5, 0.5]], "relaxed_in": "r²SCAN", "before_relaxation": {"source": "a calculated one from the Alexandria database", "space_group": "P4/mmm", "cell": {"a": 2.781, "c": 11.663}, "sites": [["Pd", "1a", 0, 0, 0], ["Pt", "2g", 0, 0, 0.345], ["Pt", "2h", 0.5, 0.5, 0.1711], ["Cu", "1d", 0.5, 0.5, 0.5]]}}, "values": {"formation_energy_eV_per_atom": -0.063, "energy_above_hull_meV_per_atom": 47, "cohesive_energy_eV_per_atom": 5.18, "band_gap_eV": 0.0, "states_at_fermi_level_per_eV_per_atom": 1.42, "unenhanced_sommerfeld_coefficient_mJ_per_K2_per_mol_of_atoms": 3.34, "density_g_per_cm3": 18.0, "volume_Å3_per_atom": 14.61, "magnetic_order": "ferromagnetic", "kind_of_order_is_decided_in_this_method": false, "net_moment_μB_per_formula_unit": 0.87, "formation_energy_with_spin_orbit_eV_per_atom": -0.064, "band_gap_with_spin_orbit_eV": 0.0, "dimensions_of_bonding": 3, "is_polar": false, "nearest_neighbours_Å": {"Pt–Cu": 2.64, "Pd–Pd": 2.76, "Pt–Pt": 2.76}, "neighbours": {"Pd": "4 Pd at 2.76 Å and 8 Pt at 2.78 Å [cuboctahedron]", "Pt1": "4 Cu at 2.64 Å and 8 Pt (4 at 2.76 and 4 at 2.80 Å) [cuboctahedron]", "Pt2": "8 Pt (4 at 2.76 and 4 at 2.80 Å) and 4 Pd at 2.78 Å [cuboctahedron]", "Cu": "8 Pt at 2.64 Å and 4 Cu at 2.76 Å [cuboctahedron]"}, "lowest_mixture_of_other_formulas": [{"formula": "Pd2Pt5Cu", "space_group": "I4/mmm", "share_of_atoms": 0.667, "formation_energy_eV_per_atom": -0.095, "structure_is_from": "Alexandria"}, {"formula": "Pt3Cu", "space_group": "Cmmm", "share_of_atoms": 0.333, "formation_energy_eV_per_atom": -0.141, "structure_is_from": "Alexandria"}], "energy_above_that_mixture_meV_per_atom": 47}, "notes_on_the_results": {"notes": ["The magnetic order is undecided, since the lowest states are too close to rank with confidence. DFT often gives a metal weak moments that the real one lacks, so this one's may not be real.", "Its states at the Fermi level have no value with spin–orbit coupling, since the ground state and the further runs with it and without it don't all have the same net moment, which may or may not be the coupling's doing.", "Spin–orbit coupling takes its largest spin moment from 0.34 to 0.09 μB."]}, "run_times": {"relaxation_and_ground_state": ["The learned potential PET-MAD, first guess at the structure, which DFT may not use (6 atoms): 11 s on 4 vCPUs (Intel Xeon).", "r²SCAN single point, 16 runs: from 10 s (6 atoms, 507 k-points, light settings) to 2.2 min (12 atoms, 200 k-points, spin-polarised, light settings) on 4 vCPUs (AMD EPYC), summing to 9.9 min.", "r²SCAN single point, 3 runs (12 atoms, spin-polarised): from 13 s to 31 s (both of those: 200 k-points, light settings) on 16 vCPUs (AMD EPYC), summing to 65 s.", "r²SCAN relaxation (6 atoms, 484 k-points, spin-polarised, 5 steps): 8 s on 16 vCPUs (AMD EPYC).", "r²SCAN single point, 2 runs (12 atoms, 196 k-points, spin-polarised, light settings): 2.5 to 2.8 min each on 4 vCPUs (AMD EPYC).", "r²SCAN single point with band energies (6 atoms, 1,296 k-points, bands at 241 k-points, spin-polarised): 21 s on 16 vCPUs (AMD EPYC).", "r²SCAN single point with density of states (6 atoms, 363 k-points, 2,904-point k-mesh for the density of states, spin-polarised): 18 s on 16 vCPUs (AMD EPYC).", "r²SCAN+SOC single point with density of states (6 atoms, 363 k-points, 2,904-point k-mesh for the density of states): 28 s on 16 vCPUs (AMD EPYC).", "Together these used 99 vCPU-minutes."]}}